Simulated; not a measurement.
{"formula": "As2Te3", "space_group": "R-3m", "property": "relaxed structure and formation energy", "method": {"name": "r²SCAN+rVV10", "program": "dft", "known_error": "On layered crystals in our tests, it missed measured formation enthalpies by 0.08 eV per atom and volumes by 1.9% on average. Its competing phases and elements may have used one too. Put on one zero, their energies agreed within 0.13 meV per atom in nine of ten, but about one magnetic run in fifty ended in another state."}, "notes": ["A learned potential took the relaxation's first steps, and DFT finished it. No distortion of lower symmetry was looked for, except any that an order of spins or orbitals brings, so the crystal may be unstable against one.", "The values with spin–orbit coupling rest on a further run, with no atom moved. All the others leave it out.", "The hull is built from a list of measured and predicted phases of these elements, in the same method. Most of those were relaxed by a learned potential and then loosely by DFT, which in a few left the potential's cell as it was.", "A label such as Te1 counts that element's sites, in the structure's order.", "The formation energy is relative to grey As and trigonal Te.", "A real form can lie above another if it is made at high pressure or temperature. DFT can also misrank two forms, as r²SCAN puts rutile above anatase, and hcp Co above bcc."], "caution": "Some of these results are doubtful; see the notes after them.", "values": {"formation_energy_eV_per_atom": 0.01, "energy_above_hull_meV_per_atom": 17, "cohesive_energy_eV_per_atom": 2.72, "band_gap_eV": 0.3, "gap_is_direct": false, "least_direct_gap_eV": 0.34, "density_g_per_cm3": 6.24, "volume_Å3_per_atom": 28.34, "magnetic_order": "none", "formation_energy_with_spin_orbit_eV_per_atom": 0.013, "band_gap_with_spin_orbit_eV": 0.21, "least_direct_gap_with_spin_orbit_eV": 0.24, "dimensions_of_bonding": 2, "is_polar": false, "nearest_neighbours_Å": {"As–Te": 2.83}, "neighbours": {"As": "6 Te (3 at 2.83 and 3 at 2.98 Å)", "Te1": "6 As at 2.98 Å", "Te2": "3 As at 2.83 Å"}, "lowest_mixture_of_other_formulas": [{"formula": "Te", "share_of_atoms": 0.6}, {"formula": "As", "share_of_atoms": 0.4}], "energy_above_that_mixture_meV_per_atom": 10}, "measured": ["Measured on As2Te3 (alpha, monoclinic, C2/m): band gap 0.46 eV.", "Measured on As2Te3 (monoclinic, C2/m): band gap 1.0 eV (0 K).", "Measured on As2Te3 (C2/m): cohesive energy 2.64 eV per atom (heats of formation).", "Measured on As2Te3 (monoclinic, C2/m): density 6.25 g/cm³.", "Measured on As2Te3 (monoclinic, C2/m): formation enthalpy -37.7 kJ/mol (298.15 K).", "Measured on As2Te3 (C2/m): formation enthalpy -38 kJ/mol, or -0.0788 eV/atom.", "Measured on As2Te3 (C2/m): formation enthalpy -37.656 kJ/mol, or -0.078056 eV/atom (298.15 K).", "Measured on As2Te3 (amorphous): optical gap 0.83 eV (300 K, liquid quenched).", "Measured on As2Te3 (amorphous): optical gap 0.83 eV (298 K, Tauc gap).", "Measured on As2Te3 (amorphous): optical gap 0.82 eV (298 K, Tauc extrapolation, optical absorption).", "Measured on Te3As2 (C2/m): volume 28.45 Å³/atom (diffraction).", "Measured on Te3As2 (C2/m): volume 28.35 Å³/atom (300 K, diffraction)."], "structure": {"cell": {"a": 4.048, "c": 29.965}, "sites": [["As", "6c", 0, 0, 0.3949], ["Te", "3a", 0, 0, 0], ["Te", "6c", 0, 0, 0.2188]], "relaxed_in": "r²SCAN+rVV10", "before_relaxation": {"source": "a calculated one from the Materials Project", "space_group": "R-3m", "cell": {"a": 4.065, "c": 30.713}, "sites": [["As", "6c", 0, 0, 0.3937], ["Te", "3a", 0, 0, 0], ["Te", "6c", 0, 0, 0.2213]]}}, "notes_on_the_results": {"notes": ["With a gap as narrow as this crystal's, r²SCAN+rVV10 can put the wrong valley lowest, as it does in Ge.", "Through its 6 As, Te1 shares edges with 12 Te, and corners with 6 Te (Te–As–Te 176°). Through its 3 As, Te2 shares edges with 3 Te, and corners with 9 Te (Te–As–Te 91 to 176°).", "The strongest bonds, judged by their lengths, form layers, and the shortest contact between those is Te–Te at 3.90 Å.", "The crystal lies 17 meV per atom above another structure of this formula, a measured one (COD 9017478) in space group C2/m, whose strongest bonds, judged by their lengths, form chains. That structure has a formation energy of −0.007 eV per atom and 29.4 Å³ per atom, and is listed with 10 atoms in its primitive cell. On its own mesh of k-points, that structure's gap is 0.6 eV in r²SCAN+rVV10 (a full calculation, which looks between those k-points, may find it up to 1 eV narrower, or closed).", "The relaxed crystal is itself among the listed phases, one from the Materials Project, and the Materials Project or the COD lists a sample in its space group.", "No moments survive from a start with parallel spins.", "The band gap is indirect, from a point near k = (0, 0.13, 1.23) to a point near k = (0, 0.1, 1.18). At their nearest, the two edges' k-points lie 0.06 Å⁻¹ apart. The least direct gap lies at a point near k = (0, 0.1, 1.18). Here k is in the reciprocal axes of the conventional cell.", "Spin–orbit coupling changes the gap by at most a third, and on average narrows the direct gaps by under a third of the least one, so the bands are taken not to be inverted by it.", "In r²SCAN+rVV10, a gap as narrow as this crystal's is often half the real one, or less."]}, "run_times": {"relaxation_and_ground_state": ["r²SCAN+rVV10 single point, 2 runs (5 atoms, 100 k-points): 4 s and 7 s (spin-polarised) on 4 vCPUs.", "r²SCAN+rVV10 relaxation, 2 runs (5 atoms): 18 s (144 k-points, 7 steps) and 35 s (338 k-points, 6 steps) on 4 vCPUs (Intel Xeon).", "r²SCAN+rVV10 single point with band energies, 4 runs (5 atoms, 200 k-points): from 7 s (bands at 65 k-points) to 14 s (bands at 106 k-points) on 4 vCPUs (AMD EPYC), summing to 38 s.", "r²SCAN+rVV10+SOC single point with band energies (5 atoms, 100 k-points, bands at 9 k-points): 10 s on 4 vCPUs (AMD EPYC).", "r²SCAN+rVV10+SOC single point with band energies (5 atoms, 100 k-points, with a search for the band edges over many further k-points): 12 s on 16 vCPUs (AMD EPYC).", "Together these used 11 vCPU-minutes."]}}